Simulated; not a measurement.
{"formula": "MnNb3O8", "space_group": "Cm", "property": "Bader charges", "method": {"name": "r²SCAN+U (U = 1.7 eV on Mn), with Bader's analysis of the density", "program": "our DFT code", "known_error": "In our tests on over 100 crystals, our DFT code's and VASP's mean charges of an element differed by 0.01 e in the median, and by about 0.3 e at most, in perchlorates, where our DFT code's match a calculation with all the electrons."}, "notes": ["Sites are numbered by element in the order of the structure's list, and are given only where an element's atoms differ by 0.05 e or more.", "A Bader charge is not an oxidation state: in a salt it's usually smaller, and in an alloy it also counts how the atoms share the space.", "Our own script averages the atoms' charges, and gives any maximum of the density on a bond between two like atoms of a non-metal or metalloid to those atoms.", "The remaining notes are on the crystal's structure and ground state.", "In our tests on oxides, the gap in r²SCAN with a U missed measured ones by 0.5 eV on average, and was about as often too wide as too narrow.", "r²SCAN+U can choose the wrong magnetic order, or give one to a crystal that really has none."], "caution": "The crystal's structure or ground state is in some doubt; see the notes after the results.", "structure": {"cell": {"a": 12.959, "b": 3.888, "c": 6.83, "beta": 106.57}, "sites": [["Mn", "2a", 0, 0, 0], ["Nb", "2a", 0.092, 0, 0.5745], ["Nb", "2a", 0.2941, 0, 0.0064], ["Nb", "2a", 0.3884, 0, 0.5887], ["O", "2a", 0.0627, 0, 0.3051], ["O", "2a", 0.144, 0, 0.9163], ["O", "2a", 0.2479, 0, 0.6469], ["O", "2a", 0.3306, 0, 0.2995], ["O", "2a", 0.4349, 0, 0.9142], ["O", "2a", 0.5534, 0, 0.6014], ["O", "2a", 0.8178, 0, 0.001], ["O", "2a", 0.9339, 0, 0.6187]], "relaxed_in": "r²SCAN+U (U = 1.7 eV on Mn)", "starting_structure": "a calculated one from the Alexandria database"}, "values": {"mean_charges_e": {"Mn": 1.58, "Nb": 2.75, "O": -1.23}, "charges_of_unlike_sites_e": {"Nb1": 2.75, "Nb2": 2.81, "Nb3": 2.67, "O1": -1.11, "O2": -1.23, "O3": -1.24, "O4": -1.15, "O5": -1.34, "O6": -1.25, "O7": -1.23, "O8": -1.28}, "mean_basin_volumes_Å3": {"Mn": 10.8, "Nb": 9.9, "O": 15.1}}, "ground_state": {"method": "r²SCAN+U", "program": "our DFT code", "energy_above_hull_meV_per_atom": 60, "magnetic_order": "ferrimagnetic", "kind_of_order_is_decided_in_this_method": false}, "notes_on_the_results": {"notes": ["The basins leave out 2% of the cell, where the density is under 0.001 electrons per bohr³.", "The remaining notes are on the crystal's structure and ground state.", "The magnetic order is undecided, since the lowest states are too close to rank with confidence."]}, "run_times": {"this_property": ["Our DFT code, r²SCAN+U single point with Bader charges (24 atoms, 320 k-points, spin-polarised): 5.5 min on 16 vCPUs (AMD EPYC)."]}}